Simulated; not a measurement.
{"formula": "BaLa2PdO5", "space_group": "P4/mbm", "property": "relaxed structure and formation energy", "method": {"name": "r²SCAN", "program": "dft", "known_error": "On oxides and halides in our tests, it missed measured formation enthalpies by 0.07 eV per atom and volumes by 1% on average. Its competing phases and elements may have used one too. Put on one zero, their energies agreed within 0.13 meV per atom in nine of ten, but about one magnetic run in fifty ended in another state."}, "notes": ["A learned potential took the relaxation's first steps, and DFT finished it. No distortion of lower symmetry was looked for, except any that an order of spins or orbitals brings, so the crystal may be unstable against one.", "The hull is built from a list of measured and predicted phases of these elements, in the same method. Most of those were relaxed by a learned potential and then loosely by DFT, which in a few left the potential's cell as it was.", "In our tests the cohesive energies of 22 transition metals missed by 0.4 eV per atom on average, and a compound carries its elements' errors in proportion.", "A label such as O1 counts that element's sites, in the structure's order.", "Our list of phases has no other structure of this formula, so none was compared.", "In our tests on compounds of Rh, Ir, Pd, Pt or Au with oxygen or a halogen, the gap in r²SCAN was typically 30 to 50% narrower than HSE06's, which may itself be too wide."], "values": {"formation_energy_eV_per_atom": -2.896, "energy_above_hull_meV_per_atom": 0, "cohesive_energy_eV_per_atom": 6.03, "band_gap_eV": 2.8, "gap_is_direct": false, "least_direct_gap_eV": 2.82, "density_g_per_cm3": 7.09, "volume_Å3_per_atom": 15.65, "magnetic_order": "none", "dimensions_of_bonding": 3, "is_polar": false, "nearest_neighbours_Å": {"Pd–O": 2.01, "La–O": 2.34, "Ba–O": 2.97}, "neighbours": {"Ba": "10 O (2 at 2.97 and 8 at 3.02 Å)", "La": "8 O (2 at 2.34, 2 at 2.54 and 4 at 2.67 Å)", "Pd": "4 O at 2.01 Å [PdO₄ square]", "O1": "4 La at 2.54 Å and 2 Ba at 2.97 Å", "O2": "1 Pd at 2.01 Å, 3 La (1 at 2.34 and 2 at 2.67 Å) and 2 Ba at 3.02 Å"}, "shortest_distances_of_other_pairs_Å": {"La–La": 3.4, "La–Pd": 3.42, "Ba–Pd": 3.44, "Ba–La": 3.91}, "lowest_mixture_of_other_formulas": [{"formula": "La4PdO7", "space_group": "P-1", "share_of_atoms": 0.667, "formation_energy_eV_per_atom": -3.205, "structure_is_by_analogy": true}, {"formula": "Ba2PdO3", "space_group": "Immm", "share_of_atoms": 0.333, "formation_energy_eV_per_atom": -2.196, "structure_is_from": "the Materials Project"}], "energy_above_that_mixture_meV_per_atom": -27}, "structure": {"cell": {"a": 6.886, "c": 5.939}, "sites": [["Ba", "2a", 0, 0, 0], ["La", "4h", 0.1747, 0.6747, 0.5], ["Pd", "2d", 0, 0.5, 0], ["O", "2b", 0, 0, 0.5], ["O", "8k", 0.3581, 0.8581, 0.2448]], "relaxed_in": "r²SCAN", "before_relaxation": {"source": "a calculated one from the Open Quantum Materials Database", "space_group": "P4/mbm", "cell": {"a": 6.868, "c": 5.942}, "sites": [["Ba", "2a", 0, 0, 0], ["La", "4h", 0.1748, 0.6748, 0.5], ["Pd", "2d", 0, 0.5, 0], ["O", "2b", 0, 0, 0.5], ["O", "8k", 0.3574, 0.8574, 0.2469]]}}, "notes_on_the_results": {"notes": ["Through its 10 O, Ba shares faces with 8 La, edges with 4 Ba and 4 Pd, and corners with 2 Ba and 8 La. Through its 8 O, La shares faces with 4 Ba and 5 La, edges with 2 Pd, and corners with 4 Ba, 2 La and 2 Pd. Through its 4 O, Pd shares edges with 4 Ba and 4 La, and corners with 4 La.", "The formation energy is relative to bcc Ba, double hcp La, fcc Pd (ferromagnetic in r²SCAN, unlike the real metal; the moments lower that metal by about 10 meV per Pd atom) and O₂ molecules.", "The La₄PdO₇ in the mixture lies 6 meV per atom below a measured form, which is in space group C2/m (COD 1000484).", "The relaxed crystal is itself among the listed phases, one built by analogy with a form of BaPr₂PdO₅.", "No moments survive from a start with parallel spins.", "The band gap is indirect, from Z to a point near k = (0.27, 0.26, 0.43). The least direct gap lies at a point near k = (0.27, 0.26, 0.5). Here k is in the reciprocal axes of the conventional cell."]}, "run_times": {"relaxation_and_ground_state": ["r²SCAN single point, 2 runs (18 atoms): 14 s (128 k-points) and 16 s (36 k-points, spin-polarised) on 4 vCPUs (AMD EPYC).", "r²SCAN relaxation (18 atoms, 36 k-points, 5 steps): 15 s on 4 vCPUs (AMD EPYC).", "r²SCAN single point with band energies, 2 runs (18 atoms, 36 k-points): 6 s (bands at 44 k-points) and 7 s (bands at 47 k-points) on 16 vCPUs (AMD EPYC).", "r²SCAN single point with band energies (18 atoms, 36 k-points, bands at 10 k-points): 13 s on 4 vCPUs (AMD EPYC).", "Together these used 7.3 vCPU-minutes."]}}